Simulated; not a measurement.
{"formula": "Li2NpSnCl8", "space_group": "P-1", "property": "effective masses", "method": {"name": "r²SCAN+rVV10 without spin–orbit coupling or phonons, as the bare bands' conductivity masses, averaged over each edge's carriers at 300 K", "program": "The DFT code and BoltzTraP2 26.3.1", "known_error": "We have no test on magnets or on bands as narrow as its electrons', whose masses depend strongly on the functional, and whose real carriers often hop as small polarons."}, "notes": ["A carrier's mass is the harmonic mean over directions.", "The distance to the next band is the least at one k-point, among the states within 0.1 eV of the edge.", "A density-of-states mass is that of one band with both spins which would hold as many carriers.", "The moments are held in their order, which a real crystal may have lost at 300 K. Another order, even of nearly the same energy, can halve or double a heavy mass.", "Values are capped at 50 mₑ. A heavier mass is only rough, and the interpolation's noise can make it far too light.", "In reality an actinide's 5f bands are much changed by spin–orbit coupling and by correlation, which are left out, so the figures for any edge that is made of them are only a rough guide.", "Coordinates of k are in the reciprocal axes of the conventional cell.", "The remaining notes are on the crystal's structure and ground state.", "A partly filled 5f shell has several states in r²SCAN, and a calculation can end in one that is up to 0.1 eV per atom above the lowest, with another gap and another ranking of the magnetic orders.", "The ground state's moments on neptunium are the spins alone, without the orbital moments that spin–orbit coupling brings. The real moments on neptunium, and their order, may be quite different, or they may vanish.", "r²SCAN puts the filled 5f levels of neptunium too high and the empty ones too low, so the real gap may be much wider than r²SCAN's, as it was by 1.5 to 2 eV in our tests of three dioxides.", "r²SCAN+rVV10 can choose the wrong magnetic order, or give one to a crystal that really has none."], "caution": "Some of these results are doubtful; see the notes after them.", "structure": {"cell": {"a": 6.309, "b": 6.475, "c": 8.396, "alpha": 72.03, "beta": 90.11, "gamma": 78.75}, "sites": [["Li", "2i", 0.4574, 0.3552, 0.6757], ["Np", "1a", 0, 0, 0], ["Sn", "1b", 0, 0, 0.5], ["Cl", "2i", 0.1173, 0.2315, 0.1759], ["Cl", "2i", 0.1007, 0.2592, 0.707], ["Cl", "2i", 0.3815, 0.751, 0.0491], ["Cl", "2i", 0.4117, 0.7385, 0.5583]], "relaxed_in": "r²SCAN+rVV10", "starting_structure": "a calculated one from the Alexandria database"}, "values": {"electron_mass_mₑ": 36, "electron_masses_by_direction_mₑ": {"at 19° from a": 24, "at 17° from [1−11]": 32, "at 15° from b": "over 50"}, "electron_density_of_states_mass_mₑ": 12, "effective_density_of_conduction_states_at_300_K_per_cm3": 1e+21, "conduction_bottom_at": "zone-boundary point k = (0.5, 0.5, 0)", "distance_to_the_next_conduction_band_of_its_spin_eV": 0.05, "distance_to_the_conduction_bottom_of_the_other_spin_eV": 0.54, "hole_mass_mₑ": 1.4, "hole_masses_by_direction_mₑ": {"at 4° from c": 0.62, "at 16° from [1−10]": 2.6, "at 12° from [110]": 9.3}, "hole_density_of_states_mass_mₑ": 1.3, "effective_density_of_valence_states_at_300_K_per_cm3": 3.7e+19, "valence_top_at": "zone-boundary point k = (0.5, 0, −0.5)", "distance_to_the_next_valence_band_of_its_spin_eV": 0.55, "distance_to_the_valence_top_of_the_other_spin_eV": 0.2}, "ground_state": {"method": "r²SCAN+rVV10", "program": "dft", "energy_above_hull_meV_per_atom": 84, "magnetic_order": "ferromagnetic", "kind_of_order_is_decided_in_this_method": false}, "notes_on_the_results": {"notes": ["Electrons, whose edge lies at the zone-boundary point k = (0.5, 0.5, 0): 24.1 mₑ at 19° from a, 32.3 at 17° from [1−11] and 100 at 15° from b, with a harmonic mean of 36.4. Their density-of-states mass, that of one band with both spins which would hold as many carriers as all their valleys do, is 11.9 mₑ. At the edge's own wavevector, the next band of its spin lies 0.14 eV higher. Among the states within 0.1 eV of the edge, that vertical distance falls to about 0.05 eV. The other spin's edge lies about 0.54 eV higher.", "The gap of these bands, 1.17 eV, is well under HSE06's, 2.23, so their edges may be other states than the real ones, or have other shapes.", "The remaining notes are on the crystal's structure and ground state.", "The magnetic order is undecided, since the lowest states are too close to rank with confidence.", "The gap depends on the order: in r²SCAN+rVV10 and on the same k-points, another state, with opposed spins and no net moment, has a gap that is 0.07 eV wider."]}, "run_times": {"this_property": ["r²SCAN+rVV10 single point with band energies, 6 runs (12 atoms, 144 k-points, spin-polarised): from 73 s (bands at 270 k-points) to 3.4 min (bands at 320 k-points) on 16 vCPUs, summing to 14 min.", "BoltzTraP2, band interpolation and Boltzmann transport (12 atoms, 6 bands, 629 irreducible k-points): 8 s on 4 vCPUs (Intel Xeon).", "Together these used 3.8 vCPU-hours."]}}